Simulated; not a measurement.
{"material": "amorphous SiO₂/largely crystalline HfO₂ with an oxide layer of 75% Ge and 25% Th", "family": "dipole layers between amorphous silica and largely crystalline hafnia", "design": {"dopant": "Ge", "codopant": "Th", "share": 25}, "added_cations_1e14_per_cm2": {"Ge": 5.44, "Th": 1.81}, "method": "Learned potentials made this structure. NEP89 quenched the two films, and PET-MAD relaxed them, and then, with every mass set to 25 u, melted the middle of the stack at 5000 K, held it at 3200 K for 4.5 ps, cooled it to 1400 K in 9 ps and then to 100 K, and relaxed it. r²SCAN at 500 eV (PAW, Γ point, dipole correction) then relaxed it for up to 12 steps, towards 0.12 eV/Å. Atoms tagged 0 stayed where the potentials put them, and those tagged 2 moved as one body. The undoped stacks' and crystalline oxides' values were calculated beforehand in the DFT code, with the same PAW files. A threshold shift is the vacuum step of a blank, which is the same stack with a layer of HfO₂, less this stack's.", "check_against_measurements": "This method missed its check: for six elements, differences between mean shifts were 0.32 V off, where 0.25 was allowed and predicting no change gives 0.44. That supports a large change's direction, and not its size. The other quantities are unchecked. No measured shift was compared for Ge. No measured shift was compared for Th.", "limits": "There is no silicon channel, gate metal or fixed charge, and the layer was put at the interface by hand. The potentials have no explicit long-range electrostatics. PET-MAD's energies favour large dipoles more than r²SCAN's do, so it probably exaggerates differences between layers. The slab's free faces can set its gap. The melt's height is fixed by an assumed volume for each oxide, which the added thickness mostly repeats.", "note": "This is one small glass. Its step scatters from glass to glass by 0.6 to 1.2 V, depending on the layer, so only the mean of many is a prediction. A state's shares are as the DFT code divides it among the atoms, and another division would give other shares.", "zero_of_the_shifts": "The blank only adds HfO₂ to HfO₂, which should shift nothing, yet its vacuum step lies 0.26 ± 0.05 V from that of the stack with no layer, for an unknown cause. So the zero of these shifts is unsure by about that much, and those from the blank were mostly more negative than the measured ones. This layer's mean shift is negative from the blank and positive from the stack with no layer, so the calculation doesn't show which way it moves a threshold.", "threshold_shift_of_all_cells_V": {"mean": -0.106, "standard_error": 0.07, "cells": 124, "mean_from_the_stack_with_no_layer": 0.166}, "left_out_of_the_mean_because": "the gap was under 0.2 eV", "r2SCAN": {"vacuum_step_hafnia_less_silica_eV": -4.276, "slab_gap_eV": 0.054, "highest_filled_state_shares": {"O": 0.93, "Si": 0.07, "Hf": 0.0, "Ge": 0.0, "Th": 0.0}, "lowest_empty_state_shares": {"O": 0.45, "Si": 0.0, "Hf": 0.49, "Ge": 0.06, "Th": 0.01}, "threshold_shift_V": 2.454, "largest_force_left_eV_per_angstrom": 0.089, "dopants": {"Ge": {"effective_coordination_number": 3.95, "oxygen_bond_angstrom": 1.76, "share_of_its_oxygens_on_Si": 0.26, "share_of_its_oxygens_on_Hf": 0.42}, "Th": {"effective_coordination_number": 5.27, "oxygen_bond_angstrom": 2.331, "share_of_its_oxygens_on_Si": 0.33, "share_of_its_oxygens_on_Hf": 0.58}}, "Si_O_Si_bridges": 43, "oxygens_on_one_Si": 10, "O_O_bonds": 0}, "structure_from_the_learned_potentials": {"cell_angstrom": [10.5, 10.5, 29.0], "elements": "O O Si O O O O O O Si Si Si Si O O Si O Si O O O Si Si O O Si O O Si O O O O Si O Si Si O O Si O O O O O O O O Si O O O Si O O O O Si Si Si Si O Si Si O O O O O Si O O Hf O O Hf O Hf Hf O O O Hf Hf O O Hf O Hf O Hf O O O Hf O Hf O O O O O Hf O O O O O O O O O O O O O O O O Hf O O Hf Hf O O O Hf O O Hf Hf O O O Hf O O Hf Hf O Hf Hf Hf Ge O O Ge Th Ge O O O O O O Ge O O O Ge O O Ge O Th O O", "tags": "110010010100100011101110111010101001111001101001011001010110000100111010212121212121211122222212111112212222111211112111111211222211222212212122111111111111111111111111", "positions_angstrom": [[9.687, 2.642, 13.724], [4.363, 8.514, 9.749], [0.344, 5.976, 6.048], [9.718, 9.804, 5.237], [3.083, 2.677, 12.07], [4.152, 6.838, 7.735], [7.251, 0.693, 5.121], [9.5, 5.186, 12.946], [0.529, 8.757, 7.356], [6.904, 10.383, 11.188], [0.458, 9.596, 8.728], [3.5, 6.407, 6.308], [5.392, 5.991, 11.65], [6.832, 5.11, 6.598], [0.654, 3.058, 7.78], [5.507, 4.121, 6.467], [6.938, 10.404, 9.592], [9.369, 8.64, 11.125], [7.453, 5.141, 8.939], [6.113, 8.684, 7.741], [2.837, 1.591, 7.165], [6.005, 4.359, 9.238], [8.344, 6.312, 12.613], [4.323, 5.068, 5.851], [0.262, 8.904, 11.95], [1.569, 9.673, 11.371], [4.17, 5.36, 12.539], [5.189, 3.599, 7.975], [1.68, 1.866, 8.181], [5.562, 2.706, 5.595], [6.891, 5.681, 12.167], [8.28, 10.356, 7.324], [7.132, 1.264, 11.927], [6.818, 10.139, 8.008], [4.544, 0.043, 5.205], [1.748, 2.272, 11.246], [6.354, 5.163, 16.309], [5.399, 10.006, 11.664], [9.64, 9.097, 9.591], [5.759, 1.071, 5.758], [3.595, 9.379, 7.355], [5.063, 7.539, 12.074], [6.132, 3.149, 10.321], [9.48, 6.137, 6.978], [0.508, 3.296, 11.606], [8.721, 3.647, 7.329], [3.735, 7.748, 5.346], [1.678, 9.324, 9.795], [0.486, 8.895, 5.721], [2.136, 2.294, 9.71], [8.955, 7.094, 11.319], [1.92, 6.02, 6.526], [4.563, 8.34, 8.159], [8.28, 3.42, 11.676], [1.916, 9.595, 5.277], [5.205, 5.527, 10.116], [0.292, 7.362, 5.152], [4.404, 8.813, 11.306], [6.786, 2.807, 11.749], [8.717, 0.44, 5.853], [3.476, 9.358, 5.727], [0.119, 4.393, 5.57], [10.071, 3.192, 6.564], [9.661, 3.645, 12.447], [9.642, 1.796, 5.851], [0.574, 0.648, 8.352], [2.96, 9.078, 12.022], [1.382, 0.744, 11.7], [5.723, 3.151, 12.972], [8.234, 5.179, 7.465], [8.094, 9.439, 11.738], [5.866, 0.78, 7.354], [6.658, 5.858, 22.352], [10.344, 2.952, 19.501], [4.91, 6.972, 22.061], [7.015, 6.82, 18.662], [6.657, 4.485, 23.824], [4.919, 4.739, 19.703], [1.411, 3.195, 23.452], [6.825, 5.487, 20.253], [3.16, 4.486, 23.823], [6.224, 3.105, 19.93], [8.41, 8.445, 23.448], [4.831, 1.621, 19.507], [1.412, 9.7, 21.866], [3.017, 0.674, 20.3], [8.226, 3.886, 19.773], [1.352, 0.344, 17.759], [3.158, 5.858, 22.35], [3.159, 9.735, 23.824], [10.16, 0.612, 22.348], [10.159, 4.488, 23.825], [3.16, 2.045, 23.879], [6.66, 7.294, 23.877], [1.659, 9.767, 19.7], [1.411, 4.449, 21.868], [10.232, 6.462, 18.339], [10.351, 5.538, 20.24], [8.091, 7.23, 13.909], [4.947, 6.903, 19.123], [5.827, 8.915, 15.179], [8.408, 4.45, 21.869], [8.41, 3.194, 23.452], [1.164, 8.021, 18.567], [10.16, 2.046, 23.876], [3.159, 7.294, 23.875], [4.91, 1.723, 22.062], [10.16, 7.297, 23.876], [8.104, 2.345, 18.359], [4.013, 8.218, 17.031], [10.137, 7.09, 16.363], [8.408, 9.699, 21.864], [6.845, 8.124, 20.388], [10.199, 0.097, 20.09], [4.461, 10.307, 18.604], [5.485, 1.824, 17.584], [8.409, 6.974, 22.061], [3.066, 5.634, 20.181], [5.703, 4.955, 17.806], [5.333, 10.196, 16.792], [3.11, 8.403, 19.986], [6.504, 0.312, 20.197], [9.958, 1.307, 18.224], [6.659, 0.609, 22.352], [3.488, 3.221, 19.441], [7.052, 0.656, 16.024], [10.159, 9.738, 23.818], [1.411, 8.445, 23.448], [4.909, 9.696, 21.867], [1.411, 1.726, 22.061], [8.167, 9.554, 19.674], [1.476, 4.179, 19.821], [4.91, 4.447, 21.866], [6.66, 2.045, 23.878], [6.66, 9.736, 23.823], [4.91, 8.442, 23.45], [0.671, 4.109, 15.714], [8.409, 1.725, 22.06], [3.159, 0.609, 22.352], [2.952, 6.999, 18.343], [1.409, 6.974, 22.06], [5.08, 8.897, 19.905], [10.159, 5.86, 22.352], [4.91, 3.194, 23.45], [2.031, 5.066, 15.247], [3.714, 0.352, 15.88], [1.559, 6.563, 14.284], [0.148, 2.515, 15.132], [4.153, 7.508, 14.919], [2.035, 0.117, 16.082], [3.094, 3.88, 14.512], [2.956, 6.031, 16.386], [7.246, 6.552, 16.591], [5.362, 5.677, 15.156], [9.641, 1.981, 16.402], [8.532, 5.221, 18.362], [0.585, 7.863, 15.088], [1.46, 5.352, 18.22], [1.363, 1.276, 14.969], [7.089, 3.726, 15.982], [7.091, 2.202, 16.874], [8.869, 7.768, 18.981], [9.963, 9.089, 14.631], [4.055, 3.698, 13.045], [1.965, 8.915, 15.499], [8.075, 8.593, 15.649], [6.599, 8.881, 18.032], [8.864, 10.222, 17.895]]}, "structure_after_r2SCAN": {"cell_angstrom": [10.5, 10.5, 29.0], "elements": "O O Si O O O O O O Si Si Si Si O O Si O Si O O O Si Si O O Si O O Si O O O O Si O Si Si O O Si O O O O O O O O Si O O O Si O O O O Si Si Si Si O Si Si O O O O O Si O O Hf O O Hf O Hf Hf O O O Hf Hf O O Hf O Hf O Hf O O O Hf O Hf O O O O O Hf O O O O O O O O O O O O O O O O Hf O O Hf Hf O O O Hf O O Hf Hf O O O Hf O O Hf Hf O Hf Hf Hf Ge O O Ge Th Ge O O O O O O Ge O O O Ge O O Ge O Th O O", "tags": "110010010100100011101110111010101001111001101001011001010110000100111010212121212121211122222212111112212222111211112111111211222211222212212122111111111111111111111111", "positions_angstrom": [[10.178, 2.354, 13.717], [4.429, 8.454, 9.768], [0.344, 5.976, 6.048], [9.718, 9.804, 5.237], [3.563, 2.69, 11.732], [4.152, 6.838, 7.735], [7.251, 0.693, 5.121], [9.737, 4.929, 13.0], [0.529, 8.757, 7.356], [6.99, 10.166, 11.173], [0.458, 9.596, 8.728], [3.5, 6.407, 6.308], [5.645, 5.868, 11.652], [6.832, 5.11, 6.598], [0.654, 3.058, 7.78], [5.507, 4.121, 6.467], [6.947, 10.319, 9.596], [9.511, 8.547, 11.125], [7.47, 5.17, 8.942], [6.113, 8.684, 7.741], [2.786, 1.546, 6.978], [6.11, 4.241, 9.215], [8.688, 6.116, 12.565], [4.323, 5.068, 5.851], [0.294, 9.122, 11.964], [1.692, 9.69, 11.346], [4.66, 5.184, 12.803], [5.189, 3.599, 7.975], [1.713, 1.838, 8.037], [5.562, 2.706, 5.595], [7.204, 5.649, 12.016], [8.28, 10.356, 7.324], [7.451, 1.027, 11.842], [6.818, 10.139, 8.008], [4.544, 0.043, 5.205], [2.112, 2.254, 11.108], [7.019, 4.466, 16.299], [5.495, 9.872, 11.741], [9.673, 9.03, 9.594], [5.759, 1.071, 5.758], [3.595, 9.379, 7.355], [5.153, 7.381, 12.051], [6.528, 2.996, 10.194], [9.48, 6.137, 6.978], [0.957, 3.287, 11.676], [8.721, 3.647, 7.329], [3.735, 7.748, 5.346], [1.701, 9.312, 9.78], [0.486, 8.895, 5.721], [2.283, 2.248, 9.555], [9.438, 6.945, 11.39], [1.92, 6.02, 6.526], [4.563, 8.34, 8.159], [8.724, 3.134, 11.627], [1.916, 9.595, 5.277], [5.257, 5.26, 10.226], [0.292, 7.362, 5.152], [4.475, 8.7, 11.328], [7.209, 2.583, 11.589], [8.717, 0.44, 5.853], [3.476, 9.358, 5.727], [0.119, 4.393, 5.57], [10.071, 3.192, 6.564], [10.059, 3.423, 12.47], [9.642, 1.796, 5.851], [0.574, 0.648, 8.352], [3.018, 8.951, 11.995], [1.763, 0.768, 11.691], [6.199, 2.975, 12.839], [8.234, 5.179, 7.465], [8.061, 9.059, 11.668], [5.866, 0.78, 7.354], [7.33, 5.093, 22.336], [11.02, 2.21, 19.455], [5.581, 6.206, 22.045], [7.671, 6.093, 18.646], [7.329, 3.72, 23.808], [5.584, 4.015, 19.684], [2.083, 2.429, 23.436], [7.494, 4.759, 20.242], [3.832, 3.72, 23.807], [6.896, 2.386, 19.929], [9.082, 7.68, 23.432], [5.499, 0.918, 19.518], [2.084, 8.935, 21.849], [3.658, -0.03, 20.304], [8.912, 3.166, 19.744], [1.956, -0.347, 17.662], [3.83, 5.093, 22.334], [3.831, 8.97, 23.808], [10.831, -0.154, 22.332], [10.831, 3.723, 23.809], [3.831, 1.279, 23.863], [7.331, 6.529, 23.861], [2.32, 9.067, 19.658], [2.083, 3.684, 21.852], [10.886, 5.746, 18.316], [11.0, 4.78, 20.232], [8.4, 6.942, 13.913], [5.595, 6.17, 19.092], [6.382, 8.247, 15.277], [9.079, 3.684, 21.853], [9.082, 2.429, 23.436], [1.793, 7.315, 18.596], [10.831, 1.281, 23.86], [3.83, 6.529, 23.859], [5.581, 0.958, 22.046], [10.831, 6.532, 23.86], [8.756, 1.643, 18.329], [4.57, 7.589, 17.076], [10.824, 6.372, 16.379], [9.08, 8.934, 21.848], [7.505, 7.388, 20.392], [10.86, -0.628, 20.062], [5.084, 9.624, 18.631], [6.139, 1.13, 17.595], [9.081, 6.209, 22.044], [3.733, 4.898, 20.192], [6.398, 4.225, 17.808], [5.842, 9.548, 16.781], [3.769, 7.699, 19.977], [7.172, -0.412, 20.197], [10.601, 0.599, 18.148], [7.331, -0.156, 22.336], [4.149, 2.502, 19.421], [7.649, -0.058, 16.013], [10.83, 8.972, 23.802], [2.082, 7.68, 23.432], [5.581, 8.931, 21.851], [2.083, 0.961, 22.045], [8.817, 8.828, 19.659], [2.15, 3.446, 19.793], [5.582, 3.682, 21.85], [7.332, 1.279, 23.862], [7.332, 8.97, 23.807], [5.582, 7.677, 23.434], [1.301, 3.383, 15.809], [9.081, 0.96, 22.044], [3.831, -0.156, 22.336], [3.593, 6.314, 18.321], [2.081, 6.209, 22.044], [5.746, 8.158, 19.857], [10.83, 5.095, 22.336], [5.582, 2.428, 23.434], [2.583, 4.408, 15.259], [4.271, -0.225, 15.867], [2.111, 5.868, 14.272], [0.673, 1.899, 15.038], [4.779, 6.805, 14.883], [2.588, -0.524, 15.946], [3.634, 3.282, 14.44], [3.547, 5.378, 16.368], [7.897, 5.862, 16.59], [5.98, 4.975, 15.201], [10.212, 1.244, 16.311], [9.203, 4.499, 18.344], [1.202, 7.185, 15.085], [2.124, 4.647, 18.23], [1.869, 0.62, 14.834], [7.743, 3.022, 15.96], [7.739, 1.497, 16.846], [9.514, 7.056, 18.945], [10.577, 8.412, 14.684], [4.528, 3.42, 12.934], [2.6, 8.26, 15.405], [8.656, 8.066, 15.734], [7.209, 8.186, 18.074], [9.487, 9.519, 17.873]]}, "run_times": ["melt and quench of 2 cells with the learned potential PET-MAD, 64 runs (168 atoms): 2,076 to 5,942 s each on 4 vCPUs (AMD EPYC, Intel Xeon).", "r²SCAN relaxation, 127 runs (168 atoms): 163 to 1,431 s each on 16 vCPUs (AMD EPYC, Intel Xeon).", "HSE06 single point, 4 runs (168 atoms): 518 to 877 s each on 16 vCPUs (AMD EPYC, Intel Xeon)."]}